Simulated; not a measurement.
{"formula": "Sr2ZnP2", "space_group": "Cmc2_1", "property": "point defect", "of": {"defect": "interstitial H"}, "method": {"name": "HSE06 supercell at one k-point, with the atoms held where r²SCAN+rVV10 left them after a search in PBEsol, and corrected for its size", "program": "VASP 6.6.1, with our DFT code for the band gap and the permittivities, and pydefect 0.10.1 for the correction", "known_error": "Hydrogen's levels were 0.09 eV from measured ones on average in eight semiconductors."}, "notes": ["Charges from +1 to −1 were calculated, in a supercell of 50 atoms whose images lie 11.1 Å apart. There, at one mean-value k-point, away from Γ, VASP relaxed twelve defect structures with PBEsol, and then, with r²SCAN+rVV10, the best at each charge that the defect held. A relaxation stops, often at its first step in the second functional, once it is predicted to gain under 4 meV more in the first or 8 meV in the second, and that gain is counted. One that runs out of steps may have up to 50 meV left. The size correction (after Kumagai and Oba) uses a static permittivity of 14.3 to 18.2 by axis.", "Only its likeliest places were calculated, so a lower one may have been missed. Only the nearest neighbours are listed, so longer bonds may be left out.", "The remaining notes are on the crystal's structure and ground state.", "The gap in r²SCAN+rVV10 is typically 20 to 30% too narrow, by our tests."], "structure": {"cell": {"a": 4.197, "b": 16.093, "c": 7.395}, "sites": [["Sr", "4a", 0, 0.0348, 0], ["Sr", "4a", 0, 0.2064, 0.3281], ["Zn", "4a", 0, 0.4054, 0.1412], ["P", "4a", 0, 0.165, 0.7215], ["P", "4a", 0, 0.4385, 0.7982]], "relaxed_in": "r²SCAN+rVV10", "starting_structure": "a calculated one from the Alexandria database"}, "values": {"host_band_gap_eV": 1.54, "stable_charges": [1, -1], "transition_levels": [{"charges": "+1/-1", "above_valence_band_eV": 0.83, "below_conduction_band_eV": 0.71}]}, "ground_state": {"method": "r²SCAN+rVV10", "program": "our DFT code", "energy_above_hull_meV_per_atom": 0, "magnetic_order": "none"}, "notes_on_the_results": {"notes": ["VASP then ran HSE06 on three of the defect's structures and on the perfect cell, with the atoms held. Those are the states that were stable in r²SCAN or might become so, and the hybrid hasn't tested any other charge. The valence-band top is the perfect cell's highest level, moved by r²SCAN's step from its k-point to the true top, and the gap of 1.5 eV is HSE06's by our DFT code.", "As the Fermi level rises through the gap, the defect's charge goes from +1 to −1. (+1/−1) lies 0.83 eV above the valence-band top and 0.71 eV below the conduction-band bottom. It takes more than one electron at once (negative U), and there the charge 0 lies 0.69 eV higher by a hydrogen-like estimate.", "Counting from the valence-band top, the study from r²SCAN+rVV10's energies, in the same gap, has (+1/−1) at 0.78 eV.", "At a charge of +1, it has 1 P at 1.45 Å. At a charge of −1, it has 1 Zn at 1.73 Å and 3 Sr at 2.44 to 2.53 Å."]}, "run_times": {"this_property": ["Our DFT code, r²SCAN single point, 2 runs (10 atoms): 15 s (160 k-points) and 18 s (48 k-points) on 4 vCPUs (AMD EPYC).", "Our DFT code, r²SCAN single point with band energies, 2 runs (10 atoms, 48 k-points): 11 s (bands at 8 k-points) and 24 s (bands at 66 k-points) on 4 vCPUs (AMD EPYC).", "Our DFT code, HSE06 single point (10 atoms, 80 k-points): 48 s on 16 vCPUs (AMD EPYC).", "Our DFT code, r²SCAN single point with band energies (10 atoms, 80 k-points, bands at 4 k-points): 19 s on 4 vCPUs (Intel Xeon).", "Our DFT code, r²SCAN DFPT Γ-point phonons, permittivity and Born charges with their ground state (10 atoms, 120 k-points, 540-point k-mesh for the density and further k-points of its own for the field's response): 68 s on 16 vCPUs (AMD EPYC).", "pydefect, finite-size charge corrections, 14 runs: 2 to 4 s each on 4 vCPUs (Intel Xeon), summing to 33 s.", "Its runs, timed or not, include those on the perfect crystal, and the semilocal search for the defect's structures."]}}